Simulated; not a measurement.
{"formula": "Fe2Ga", "space_group": "P6_3/mmc", "property": "electric field gradients and quadrupole couplings", "method": {"name": "r²SCAN", "program": "dft", "known_error": "In our tests on 74 crystals, none a known magnet or with a U, 83 quadrupole couplings lay typically 10% from the measured ones, but small ones can be far off, and in four salts with nearly degenerate d orbitals Fe's Mössbauer splittings were mostly 1.6 to 3 times too large."}, "notes": ["The gradients are for atoms at rest. Vzz is the tensor's principal value of largest size. A coupling is the size of eQVzz/h, for the isotope's tabulated quadrupole moment Q (Stone, IAEA, INDC(NDS)-0833, 2021). A site's number counts its element's sites in the structure's order.", "The gradients are those of the magnetic state, whose order, uneven filling of the orbitals or slight distortion can give a site a gradient or an asymmetry that the structure's symmetry forbids. Where it makes a site's atoms differ, the largest is given. An NQR line leaves out the hyperfine field of that order, which would split it.", "The remaining notes are on the crystal's structure and ground state.", "r²SCAN puts the magnetic metals Cr, Fe and Co too low in energy beside many of their compounds, so one that has been made can seem unstable, most of all where that element is among its competing phases.", "r²SCAN can give a metal moments that are too large, or that the real one lacks, and can choose the wrong order."], "caution": "Some of these results are doubtful; see the notes after them.", "structure": {"cell": {"a": 4.191, "c": 4.968}, "sites": [["Fe", "2a", 0, 0, 0], ["Fe", "2c", "1/3", "2/3", 0.25], ["Ga", "2d", "1/3", "2/3", 0.75]], "relaxed_in": "r²SCAN", "starting_structure": "a calculated one from the Alexandria database"}, "values": {"sites": {"Fe1": {"Vzz_1e21_V_per_m2": -5.85, "asymmetry": 0.0}, "Fe2": {"Vzz_1e21_V_per_m2": 2.37, "asymmetry": 0.0}, "Ga": {"Vzz_1e21_V_per_m2": 1.93, "asymmetry": 0.0, "Vzz_axis": "along c (towards a neighbouring Fe)", "isotope": "69Ga", "quadrupole_coupling_size_MHz": 7.98, "highest_NQR_line_MHz": 3.99}}}, "ground_state": {"method": "r²SCAN", "program": "dft", "energy_above_hull_meV_per_atom": 92, "magnetic_order": "ferromagnetic", "kind_of_order_is_decided_in_this_method": false}, "notes_on_the_results": {"notes": ["By Löwdin's projections, Ga's p orbital along the axis of Vzz holds 0.90 electrons, and the two across it 0.98 each on average. These counts move charge from anions to cations, so they compare only between sites with like neighbours, and to about 0.03 electron. In our tests an imbalance of under 0.2 electron followed the gradient poorly.", "At Fe1 and Fe2, a coarser mesh of k-points may change the gradient by up to a quarter, or by 0.04 × 10²¹ V/m² where it is small.", "The remaining notes are on the crystal's structure and ground state.", "The search of magnetic orders also led to another form, with space group Cmcm and 12.66 Å³ per atom, which is 11 meV per atom lower.", "Another structure of this formula, one from Alexandria in space group Pnma, lies 66 meV per atom below the crystal.", "The magnetic order is undecided, since the lowest states are too close to rank with confidence."]}, "run_times": {"this_property": ["r²SCAN single point with electric field gradients (6 atoms, 6,800 k-points, spin-polarised): 36 s on 16 vCPUs (AMD EPYC).", "r²SCAN single point with electric field gradients (6 atoms, 2,925 k-points, spin-polarised): 1.7 min on 4 vCPUs (Intel Xeon).", "r²SCAN single point (6 atoms, 1,440 k-points, spin-polarised): 76 s on 4 vCPUs (Intel Xeon).", "Together these used 21 vCPU-minutes."]}}